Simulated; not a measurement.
{"material": "amorphous Ta₆₈Si₁₃Ti₁₃Ga₆ oxide", "nominal_atomic_percent": {"Ga": 1.81, "O": 69.79, "Si": 3.93, "Ta": 20.54, "Ti": 3.93}, "how_its_cells_were_made": "The learned potential PET-MAD-S 1.6 cooled 6 melts of about 100 atoms (starting temperature 3900 to 4500 K) at 86 to 98 K/ps, with its pressure corrected to DFT's, to 45% of their starting temperature, and then to 300 K in a few ps. VASP, in r²SCAN+rVV10 without spin, then relaxed each glass's atoms and volume at 0 K. Springs kept the hot anions from pairing. So fast a quench leaves more disorder than a real glass has, and the composition may really crystallise or unmix.", "cell": "Number 5 of 6. One cell's values scatter about the glass's.", "atoms_in_the_cell": {"Ga": 2, "O": 69, "Si": 4, "Ta": 20, "Ti": 4}, "structure": {"method": "A learned potential's quench, last relaxed in r²SCAN+rVV10 by our DFT code.", "cubic_cell_side_angstrom": 10.813, "positions_angstrom": {"Ga": [[10.36, 4.34, 7.98], [4.07, 10.21, 8.63]], "O": [[0.33, 5.99, 7.41], [10.77, 9.19, 0.25], [4.72, 7.68, 5.51], [10.72, 4.69, 9.81], [6.64, 5.93, 9.88], [2.14, 3.57, 3.96], [1.97, 7.84, 1.39], [9.02, 5.37, 3.62], [2.6, 2.32, 1.93], [3.16, 2.48, 6.35], [5.45, 3.82, 9.45], [8.72, 7.41, 1.66], [5.01, 5.1, 4.02], [10.48, 3.13, 3.8], [7.87, 3.84, 10.04], [6.65, 5.52, 1.69], [2.33, 10.4, 0.72], [1.44, 1.76, 10.45], [9.05, 7.14, 5.65], [9.82, 0.78, 6.7], [7.1, 0.83, 10.29], [3.42, 5.48, 6.46], [7.25, 2.6, 7.86], [10.7, 7.6, 3.36], [6.85, 2.69, 1.38], [2.6, 7.79, 7.25], [3.97, 0.96, 9.52], [5.53, 9.04, 8.23], [6.14, 4.14, 6.39], [5.79, 1.44, 5.97], [3.88, 6.22, 9.08], [6.64, 9.52, 5.74], [6.77, 7.33, 3.67], [1.37, 9.88, 5.95], [9.37, 7.35, 9.56], [4.51, 3.93, 1.25], [4.6, 2.31, 3.89], [9.84, 10.74, 9.1], [10.51, 8.69, 7.46], [8.13, 1.23, 2.91], [7.8, 8.13, 7.68], [7.52, 10.79, 7.83], [9.54, 3.86, 1.51], [6.38, 10.21, 2.75], [9.5, 1.61, 10.78], [0.37, 3.24, 6.44], [3.69, 8.79, 9.82], [2.03, 4.03, 8.2], [0.64, 5.24, 2.57], [0.21, 0.65, 1.89], [9.69, 2.68, 8.61], [2.26, 7.69, 4.44], [4.56, 8.17, 2.87], [10.52, 0.8, 4.3], [8.63, 5.22, 7.76], [3.23, 5.76, 2.57], [1.49, 7.03, 9.55], [2.29, 1.0, 4.33], [4.18, 10.08, 4.54], [3.7, 10.5, 6.86], [4.83, 6.98, 0.57], [5.88, 6.24, 7.58], [8.57, 10.23, 1.15], [8.77, 9.29, 3.82], [6.92, 8.48, 10.44], [8.17, 2.65, 5.41], [1.41, 1.31, 7.75], [4.93, 0.86, 1.24], [1.39, 10.04, 9.16]], "Si": [[6.89, 9.39, 7.33], [1.81, 2.76, 7.2], [10.09, 4.43, 2.89], [6.8, 2.64, 6.28]], "Ta": [[4.0, 1.12, 5.33], [6.84, 0.81, 1.37], [3.73, 3.76, 3.05], [8.85, 7.27, 3.81], [8.39, 1.26, 8.95], [6.23, 4.19, 0.41], [1.56, 6.86, 2.89], [1.83, 8.57, 10.45], [6.78, 4.64, 8.33], [2.98, 8.82, 5.77], [5.12, 6.47, 2.41], [0.21, 0.39, 10.73], [9.43, 10.78, 2.92], [5.84, 9.06, 4.06], [9.46, 7.18, 7.6], [8.73, 8.41, 0.18], [2.34, 5.98, 8.06], [3.23, 1.14, 0.41], [5.4, 7.39, 9.62], [0.4, 10.49, 7.46]], "Ti": [[9.64, 3.55, 10.55], [5.01, 5.87, 5.89], [1.27, 1.97, 3.29], [9.9, 2.15, 5.46]]}}, "density": {"method": "The volume that VASP's r²SCAN+rVV10 gave after the learned potential's quench.", "known_error": "It was 4% from the measured density (root mean square) in 45 oxide glasses and dense films.", "g_per_cm3": 6.78}, "thermal_conductivity": {"method": "Calculated by the harmonic theory of Allen and Feldman, in r²SCAN+rVV10 without spin, by our plane-wave PAW DFT code. That relaxed the cell's atoms again at its volume, to 0.003 eV/Å, and found its force constants by perturbation theory, at 500 eV and Γ. They were interpolated to 4×4×4 wavevectors, with the long-ranged forces of the Born charges. A mode's diffusivity sums its couplings to the others by the heat flux, and we gave that sum's delta function a Gaussian's standard deviation of 1.2 meV, which is four spacings of the lower half of the modes. The modes have Bose–Einstein statistics, and the structure is frozen at every temperature. Anharmonicity, the long free paths of sound waves, any electrons' heat and a film's interfaces are left out.", "known_error": "It usually reads low, and it failed its check on films. For about 55 bulk oxide glasses at room temperature, it gave a median 0.8 of the measured value, and 0.65 to 1.1 for eight in ten. About a quarter of those were measured as diffusivities, which we multiplied by our own heat capacities. For 19 oxide and nitride films the median was 0.8 too, but that range was 0.5 to 1.6, and it predicted the changes between one laboratory's films no better than assuming none. In–Zn and In–Ga–Zn oxides read 0.45 to 0.75, and no oxide of Hf or Zr could be checked. Other temperatures are nearly unchecked, and the cold values can be much lower still, as Si₃N₄'s was at 100 K.", "cautions": ["Some of these results are doubtful; see the notes after them."], "at_300_k_w_per_m_k": 0.807, "along_x_y_and_z_at_300_k_w_per_m_k": [0.816, 0.753, 0.853], "by_temperature_w_per_m_k": {"100 K": 0.388, "150 K": 0.543, "200 K": 0.658, "250 K": 0.743, "300 K": 0.807, "400 K": 0.893, "500 K": 0.943, "600 K": 0.975}, "notes_on_the_results": {"cautions": ["In this cell, some interpolated modes away from Γ are imaginary, and are left out."]}}, "dielectric_response": {"method": "Perturbation theory in r²SCAN+rVV10 by our DFT code, on a shifted 2×2×2 mesh, with the ions' part from the harmonic modes at Γ. One soft mode can dominate that part in a cell.", "known_error": "These weren't themselves checked against measurements. In 356 oxide cells both constants were a median 2% above those of a method in VASP, whose static constant erred by about 25% against measured oxides. That one was 1.6 to 1.8 times too high for five of nine films with much La or Zr, and only 0.4 to 0.6 of the four highest measured constants, those of Nb₂O₅, SrTa₂O₆, LaLuO₃ and a bismuth borate.", "electronic_dielectric_constant": 4.34, "static_dielectric_constant": 25.6, "mean_born_charges_e": {"Ga": 3.29, "O": -2.44, "Si": 4.19, "Ta": 6.35, "Ti": 4.54}}, "run_times": ["r²SCAN+rVV10 relaxation, perturbation theory with a field and Allen–Feldman sums in our DFT code (99 atoms): 630 s on 16 vCPUs (AMD EPYC)."]}